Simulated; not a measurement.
{"formula": "KNaTe", "space_group": "Pnma", "property": "point defect", "of": {"defect": "K on Na's site"}, "method": {"name": "HSE06 supercell at one k-point, with the atoms held where r²SCAN+rVV10 left them after a search in PBEsol, and corrected for its size", "program": "VASP 6.6.1, with our DFT code for the band gap and the permittivities, and pydefect 0.10.1 for the correction", "known_error": "This sort of defect wasn't checked systematically, but donors' levels deeper than 0.1 eV were 0.3 eV from measured ones on average, and anion vacancies' 0.5 eV; it binds localised holes less deeply than our study in r²SCAN, by up to 2 eV in the widest gaps."}, "notes": ["Charges from +2 to −2 were calculated, in a supercell of 48 atoms whose images lie 12.5 Å apart. There, at one k-point, VASP relaxed 15 defect structures with PBEsol, and then, with r²SCAN+rVV10, the best at each charge that the defect held. A relaxation stops, often at its first step in the second functional, once it is predicted to gain under 4 meV more in the first or 8 meV in the second, and that gain is counted. One that runs out of steps may have up to 50 meV left. The size correction (after Kumagai and Oba) uses a static permittivity of 7.4 to 8.1 by axis.", "An electron that might trap itself beside it wasn't sought. Only the nearest neighbours are listed, so longer bonds may be left out.", "The remaining notes are on the crystal's structure and ground state.", "The gap in r²SCAN+rVV10 is typically 20 to 30% too narrow, by our tests.", "With spin–orbit coupling a gap in r²SCAN+rVV10 is usually too narrow, so it needn't be nearer the real one than the gap without."], "caution": "Some of these results are doubtful; see the notes after them.", "values": {"host_band_gap_eV": 2.89, "stable_charges": [0], "transition_levels": []}, "structure": {"cell": {"a": 8.491, "b": 5.106, "c": 9.186}, "sites": [["K", "4c", 0.0113, 0.25, 0.1892], ["Na", "4c", 0.1473, 0.25, 0.5747], ["Te", "4c", 0.2767, 0.25, 0.8952]], "relaxed_in": "r²SCAN+rVV10", "starting_structure": "a measured one from the Crystallography Open Database"}, "ground_state": {"method": "r²SCAN+rVV10", "program": "our DFT code", "energy_above_hull_meV_per_atom": 0, "magnetic_order": "none"}, "notes_on_the_results": {"notes": ["VASP then ran HSE06 on two of the defect's structures and on the perfect cell, with the atoms held. Those are the states that were stable in r²SCAN or might become so, and the hybrid hasn't tested any other charge. The valence-band top is the perfect cell's highest level, moved by r²SCAN's step from its k-point to the true top, and the gap of 2.9 eV is HSE06's by our DFT code. These values leave out spin–orbit coupling, which narrows the ground state's gap by 0.20 eV.", "The defect is neutral at every Fermi level, with no level found in the gap. No positive state was found to be stable in the gap. No negative state was found to be stable in the gap.", "Counting from the valence-band top, the study from r²SCAN+rVV10's energies, in the same gap, has (+1/0) at 0.15 eV.", "At a charge of 0, it has 4 Te at 3.27 to 3.34 Å, 6 K at 3.65 to 3.97 Å and 2 Na at 3.93 Å, where Na had 4 Te at 3.11 to 3.16 Å, 6 K at 3.61 to 4.00 Å and 2 Na at 3.83 Å.", "In HSE06 some of the charge is in a band at a charge of +1, so that state is left out.", "HSE06 often makes so wide a gap too narrow, by a few tenths of an eV or, in the widest, by over 2 eV, so levels may lie further from one edge or both than is given, and one just inside the true gap may be missed.", "The remaining notes are on the crystal's structure and ground state.", "An estimate puts this formula's other structure higher. It rests on a stored DFT result in our DFT code's r²SCAN, shifted by a fit to the scale of our DFT code's r²SCAN+rVV10. Only the shift depends on a structure that a learned potential relaxed."]}, "run_times": {"this_property": ["Our DFT code, r²SCAN single point, 2 runs (12 atoms): 6 s (24 k-points) and 15 s (90 k-points) on 4 vCPUs (Intel Xeon).", "Our DFT code, r²SCAN single point with band energies (12 atoms, 24 k-points, bands at 54 k-points): 7 s on 16 vCPUs (Intel Xeon).", "Our DFT code, r²SCAN single point with band energies, 2 runs (12 atoms, bands at 4 k-points): 9 s (24 k-points) and 12 s (54 k-points) on 4 vCPUs (Intel Xeon).", "Our DFT code, HSE06 single point (12 atoms, 45 k-points): 58 s on 16 vCPUs (Intel Xeon).", "Our DFT code, r²SCAN DFPT Γ-point phonons, permittivity and Born charges with their ground state (12 atoms, 54 k-points, 360-point k-mesh for the field's response in a reduced basis): 7.0 min on 16 vCPUs (Intel Xeon).", "pydefect, finite-size charge corrections, 18 runs: 2 to 4 s each on 4 vCPUs (AMD EPYC), summing to 40 s.", "Its runs, timed or not, include those on the perfect crystal, and the semilocal search for the defect's structures."]}}